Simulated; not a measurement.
{"material": "amorphous Nb₀.₉Zr₀.₁O₂.₄₅ on monolayer WSe₂", "family": "amorphous insulators on monolayer channels", "design": {"channel": "WSe2", "host": "Nb", "guest": "Zr", "share": 0.1, "nitrogen": 0}, "what": "one periodic stack of amorphous Nb₀.₉Zr₀.₁O₂.₄₅ and monolayer WSe₂, with two interfaces", "formula": "Nb30W12Zr3H8O85Se24", "method": "A stack is periodic, with one perfect trigonal prismatic sheet of 12 formula units between the two faces of a film of the insulator. The film was melted and quenched alone by the learned potential PET-MAD, with every mass set to 25 u, and four hydrogens on each face, which extra anions balance (two H₂O in an oxide). Restraints kept it within 21 Å, the anions apart, and each hydrogen on an anion near its face. That potential, with D3's dispersion, laid the sheet on the film and set the stack's height. Then r²SCAN+rVV10 relaxed its atoms for up to about eight steps at Γ, and r²SCAN at one other k-point lined up the sheet and the film's middle by the potentials at their atoms. The insulator's edges are medians over 6 cells of the glass alone, which PET-MAD quenched and r²SCAN relaxed. They are from PBE0 with 1/ε∞ of exact exchange, in one snapshot of PET-MAD's zero-point and 300 K vibrations. The sheet is cut from the 2H crystal, as r²SCAN+rVV10 relaxes that. Its edges are the free sheet's in HSE06, each moved as spin–orbit coupling moves r²SCAN's. The code is our DFT code, but for the crystal, the spin–orbit shifts and the glass's ε∞, which are VASP's.", "check_against_measurements": {"summary": "This method failed its check, against 20 barriers for holes by photoemission on MoS₂ and WS₂ of one or more layers. A change of insulator was 1.31 eV off (root mean square), where 0.5 was allowed and predicting no change gives 1.28. The values were 1.0 eV off, and the worst, one each of TiO₂ and ZnO, 2.5 eV. Three changes of channel on silica were 0.95 eV off, against 0.57. Six conduction edges by internal photoemission were from 0.4 eV too low to 1.4 eV too high. These figures are from before hydrogen was tethered to the anions in the melt. The channel's gap, which the barrier for electrons subtracts, is unchecked, as are the density, the permittivity and the bonds.", "properties": {}}, "caveats": ["The barriers rest on the dipoles of the film's faces, which the potential and the assumed amount of hydrogen set, and the standard errors leave that out. The potential feels no long-range field, and nothing keeps a film unpolarised. So a stack's barriers are for the film's middle, between faces whose own can differ by 2 eV. An insulator that is grown on a sheet may meet it quite differently, and its screening of the sheet's gap isn't included.", "A stack has a gap if r²SCAN gives it over 0.3 eV at its one k-point. The others are averaged in, and the mean is unsound if they are the majority.", "By our own rule, a cell is partly crystallised if its cations' strongest Bragg peak is over half a perfect crystal's. Glassy ones have 0.15 to 0.4 of it, and some lie between.", "The hybrid's gaps of these glasses can miss those of real films by about 2 eV either way. Silica's is 9.9 eV against a measured 8.9 (Afanas'ev and Stesmans, 2000).", "The quick quench leaves defects in some films, such as molecules of water, or silicon with under four anions."], "this_stack": {"electron_barrier_ev": -0.742, "hole_barrier_ev": 4.357, "r2scan_gap_at_one_k_point_ev": 0.661}, "mean_of_all_stacks": {"electron_barrier_ev": -0.412, "hole_barrier_ev": 4.029, "percent_with_a_gap": 100.0}, "partly_crystallised": false, "strongest_bragg_peak_of_the_cations": 0.3, "closest_pair_across_without_hydrogen": {"atoms": "Se–O", "angstrom": 2.85}, "hydrogens_on_no_anion": 0, "oxygens_with_two_or_more_hydrogens": 1, "quench_ps": 14.4, "structure_from_learned_potential": {"lattice_angstrom": [[11.424, 0.0, 0.0], [-5.712, 9.894, 0.0], [0.0, 0.0, 24.113]], "sites_fractional": [["W", 0.1662, 0.6694, 0.0678], ["Se", 0.8338, 0.3362, 0.9982], ["Se", 0.832, 0.3355, 0.1354], ["W", 0.3333, 0.0032, 0.0673], ["Se", 0.0007, 0.6702, 0.9984], ["Se", 0.9993, 0.6691, 0.1365], ["W", 0.167, 0.1699, 0.0672], ["Se", 0.8339, 0.8362, 0.9989], ["Se", 0.834, 0.837, 0.1369], ["W", 0.3335, 0.5031, 0.0677], ["Se", 0.0002, 0.1696, 0.9987], ["Se", 0.0, 0.1695, 0.1364], ["W", 0.4995, 0.8355, 0.0674], ["Se", 0.1666, 0.5029, 0.9992], ["Se", 0.1663, 0.5027, 0.1367], ["W", 0.5, 0.3372, 0.0669], ["Se", 0.1664, 0.0023, 0.9988], ["Se", 0.1673, 0.0041, 0.1362], ["W", 0.6678, 0.6699, 0.0681], ["Se", 0.3331, 0.3374, 0.9983], ["Se", 0.3334, 0.3362, 0.1361], ["W", 0.8332, 0.0028, 0.0675], ["Se", 0.5018, 0.6699, 0.9997], ["Se", 0.5001, 0.6693, 0.1369], ["W", 0.6658, 0.1689, 0.0667], ["Se", 0.3328, 0.8353, 0.9985], ["Se", 0.3332, 0.8366, 0.1362], ["W", 0.8337, 0.5036, 0.0669], ["Se", 0.4993, 0.1697, 0.9979], ["Se", 0.5006, 0.1716, 0.1353], ["W", 0.0004, 0.8363, 0.0678], ["Se", 0.6671, 0.504, 0.9982], ["Se", 0.6674, 0.5023, 0.1359], ["W", 0.0001, 0.3362, 0.0676], ["Se", 0.6665, 0.002, 0.9982], ["Se", 0.6649, 0.0018, 0.1353], ["Nb", 0.968, 0.2456, 0.6453], ["O", 0.4207, 0.1292, 0.6602], ["O", 0.6165, 0.0917, 0.6935], ["O", 0.0162, 0.6935, 0.6476], ["Nb", 0.3392, 0.7965, 0.7641], ["O", 0.455, 0.0999, 0.3537], ["Nb", 0.0397, 0.7297, 0.7313], ["Nb", 0.8287, 0.7122, 0.483], ["O", 0.8553, 0.8713, 0.509], ["O", 0.5427, 0.6158, 0.3406], ["Zr", 0.0219, 0.9586, 0.5631], ["O", 0.6645, 0.6382, 0.4429], ["Nb", 0.5706, 0.3723, 0.7935], ["O", 0.0306, 0.6533, 0.3466], ["O", 0.3965, 0.7142, 0.388], ["O", 0.369, 0.5294, 0.7366], ["Nb", 0.3636, 0.5345, 0.3736], ["O", 0.3488, 0.5438, 0.9046], ["O", 0.9869, 0.7653, 0.5451], ["O", 0.6902, 0.2922, 0.3055], ["O", 0.1352, 0.8726, 0.2628], ["O", 0.576, 0.9126, 0.3112], ["O", 0.6406, 0.9373, 0.6059], ["O", 0.7596, 0.1284, 0.2417], ["O", 0.8654, 0.8077, 0.3089], ["O", 0.2878, 0.6556, 0.8113], ["O", 0.1871, 0.3546, 0.8196], ["O", 0.3661, 0.97, 0.4489], ["O", 0.7462, 0.4918, 0.6424], ["O", 0.4462, 0.4663, 0.55], ["O", 0.509, 0.4204, 0.2449], ["O", 0.7354, 0.4564, 0.8295], ["O", 0.3836, 0.344, 0.6506], ["O", 0.8632, 0.1403, 0.5783], ["O", 0.0441, 0.072, 0.7893], ["Nb", 0.4027, 0.1367, 0.5723], ["O", 0.0672, 0.1157, 0.5117], ["O", 0.136, 0.9788, 0.6986], ["O", 0.9548, 0.5738, 0.7643], ["O", 0.1843, 0.517, 0.3565], ["O", 0.3905, 0.6869, 0.5048], ["O", 0.9309, 0.4899, 0.2611], ["O", 0.7246, 0.6244, 0.5635], ["O", 0.2866, 0.5541, 0.6048], ["O", 0.6131, 0.3128, 0.7264], ["O", 0.198, 0.8358, 0.7766], ["O", 0.8784, 0.4131, 0.3996], ["O", 0.2941, 0.8323, 0.3272], ["Nb", 0.686, 0.0806, 0.5339], ["O", 0.76, 0.8871, 0.3883], ["O", 0.6268, 0.5435, 0.7498], ["O", 0.3162, 0.2024, 0.4073], ["O", 0.0156, 0.1007, 0.3499], ["O", 0.1935, 0.7124, 0.4519], ["O", 0.5981, 0.1402, 0.5847], ["O", 0.0153, 0.2459, 0.432], ["Nb", 0.8277, 0.4546, 0.3279], ["Nb", 0.3588, 0.5317, 0.834], ["O", 0.1589, 0.9696, 0.3609], ["Nb", 0.1534, 0.6127, 0.6249], ["O", 0.2237, 0.7247, 0.5662], ["O", 0.8099, 0.0662, 0.4767], ["Nb", 0.2063, 0.1794, 0.3472], ["Nb", 0.4575, 0.1603, 0.4289], ["O", 0.2201, 0.7106, 0.6937], ["O", 0.1011, 0.2897, 0.5898], ["O", 0.9817, 0.5026, 0.5842], ["Nb", 0.9996, 0.2327, 0.5124], ["O", 0.5121, 0.2025, 0.838], ["Nb", 0.6438, 0.0961, 0.2935], ["O", 0.9185, 0.7904, 0.7446], ["O", 0.4633, 0.9526, 0.8013], ["Nb", 0.2731, 0.1499, 0.6805], ["Nb", 0.2118, 0.6863, 0.377], ["Nb", 0.8705, 0.0865, 0.3988], ["O", 0.856, 0.0903, 0.6939], ["Nb", 0.6494, 0.2623, 0.6567], ["Nb", 0.3186, 0.5126, 0.5197], ["O", 0.3579, 0.4724, 0.4437], ["O", 0.3466, 0.9602, 0.556], ["O", 0.4872, 0.8063, 0.7133], ["O", 0.0859, 0.4302, 0.6729], ["O", 0.9347, 0.9439, 0.6313], ["O", 0.7269, 0.843, 0.7185], ["O", 0.7701, 0.1417, 0.3613], ["O", 0.4392, 0.4063, 0.8294], ["Nb", 0.6521, 0.9549, 0.6793], ["Nb", 0.0265, 0.8148, 0.3265], ["O", 0.911, 0.7586, 0.4123], ["Nb", 0.8864, 0.5946, 0.5905], ["O", 0.6119, 0.3426, 0.4221], ["O", 0.8256, 0.2976, 0.6507], ["O", 0.62, 0.1661, 0.473], ["Nb", 0.3452, 0.8364, 0.5016], ["Nb", 0.3231, 0.9992, 0.2945], ["O", 0.468, 0.0434, 0.2491], ["O", 0.2821, 0.1469, 0.2833], ["O", 0.4041, 0.2, 0.503], ["Nb", 0.768, 0.3631, 0.462], ["O", 0.2819, 0.3648, 0.3315], ["O", 0.5378, 0.6828, 0.8114], ["Zr", 0.2745, 0.4305, 0.6696], ["O", 0.8445, 0.2893, 0.5113], ["O", 0.3349, 0.2138, 0.7565], ["O", 0.7495, 0.5582, 0.3368], ["O", 0.5391, 0.9255, 0.5062], ["O", 0.2449, 0.1456, 0.8792], ["Nb", 0.5725, 0.4986, 0.6059], ["O", 0.5432, 0.6083, 0.6539], ["O", 0.1363, 0.4272, 0.5046], ["O", 0.561, 0.3208, 0.5946], ["Nb", 0.7239, 0.7142, 0.3685], ["Zr", 0.948, 0.9678, 0.7149], ["O", 0.8258, 0.5253, 0.5029], ["Nb", 0.5723, 0.6657, 0.7366], ["Nb", 0.2093, 0.2062, 0.8118], ["O", 0.1296, 0.2196, 0.6879], ["O", 0.2232, 0.0945, 0.5961], ["H", 0.8949, 0.4187, 0.2336], ["H", 0.5177, 0.8498, 0.3395], ["H", 0.4361, 0.3365, 0.259], ["H", 0.5394, 0.4809, 0.2762], ["H", 0.3362, 0.1604, 0.8825], ["H", 0.4765, 0.0426, 0.8099], ["H", 0.5784, 0.2106, 0.8649], ["H", 0.8235, 0.5026, 0.8086]]}, "structure_after_r2scan": {"lattice_angstrom": [[11.424, 0.0, 0.0], [-5.712, 9.894, 0.0], [0.0, 0.0, 24.113]], "sites_fractional": [["W", 0.1442, 0.6841, 0.0679], ["Se", 0.8122, 0.3517, 0.9984], ["Se", 0.8106, 0.3507, 0.1363], ["W", 0.3116, 0.0178, 0.068], ["Se", 0.9784, 0.6854, 0.9986], ["Se", 0.9779, 0.684, 0.1375], ["W", 0.1453, 0.1848, 0.0685], ["Se", 0.8124, 0.8517, 0.999], ["Se", 0.812, 0.8526, 0.138], ["W", 0.3121, 0.5184, 0.0683], ["Se", 0.9792, 0.1848, 0.9988], ["Se", 0.9783, 0.1847, 0.1375], ["W", 0.4776, 0.8509, 0.0676], ["Se", 0.1456, 0.518, 0.9988], ["Se", 0.1449, 0.5181, 0.1375], ["W", 0.4789, 0.3525, 0.068], ["Se", 0.1437, 0.0169, 0.9996], ["Se", 0.1458, 0.0182, 0.1378], ["W", 0.6462, 0.6857, 0.0685], ["Se", 0.3111, 0.3512, 0.9993], ["Se", 0.3123, 0.3517, 0.1378], ["W", 0.8118, 0.0183, 0.068], ["Se", 0.48, 0.6856, 0.9996], ["Se", 0.4789, 0.6853, 0.1377], ["W", 0.6441, 0.1841, 0.0672], ["Se", 0.3109, 0.8509, 0.9985], ["Se", 0.3108, 0.8503, 0.137], ["W", 0.8118, 0.5188, 0.0676], ["Se", 0.4773, 0.185, 0.9982], ["Se", 0.4787, 0.1857, 0.1367], ["W", 0.9781, 0.851, 0.0687], ["Se", 0.6451, 0.5193, 0.9985], ["Se", 0.6463, 0.519, 0.1372], ["W", 0.9789, 0.3514, 0.068], ["Se", 0.6447, 0.0173, 0.9981], ["Se", 0.643, 0.0168, 0.1358], ["Nb", 0.9744, 0.2423, 0.6456], ["O", 0.4254, 0.1208, 0.6594], ["O", 0.6228, 0.0858, 0.6919], ["O", 0.0232, 0.6915, 0.6458], ["Nb", 0.3456, 0.7915, 0.7631], ["O", 0.4587, 0.0943, 0.3538], ["Nb", 0.0464, 0.7269, 0.7295], ["Nb", 0.8367, 0.7092, 0.4812], ["O", 0.8623, 0.8669, 0.5088], ["O", 0.5451, 0.6154, 0.3395], ["Zr", 0.0297, 0.9535, 0.5629], ["O", 0.6711, 0.6355, 0.4424], ["Nb", 0.5761, 0.3646, 0.7938], ["O", 0.0357, 0.6516, 0.3466], ["O", 0.3976, 0.7092, 0.3919], ["O", 0.377, 0.5231, 0.7346], ["Nb", 0.367, 0.5324, 0.3732], ["O", 0.348, 0.5332, 0.9029], ["O", 0.9957, 0.7616, 0.5432], ["O", 0.6986, 0.2842, 0.3072], ["O", 0.138, 0.8654, 0.2639], ["O", 0.5798, 0.9046, 0.3148], ["O", 0.6485, 0.931, 0.6048], ["O", 0.7681, 0.1127, 0.2457], ["O", 0.8657, 0.8024, 0.3086], ["O", 0.2923, 0.648, 0.8088], ["O", 0.1935, 0.3462, 0.8166], ["O", 0.372, 0.9656, 0.4487], ["O", 0.754, 0.489, 0.6407], ["O", 0.4545, 0.46, 0.5495], ["O", 0.5411, 0.4092, 0.2546], ["O", 0.7414, 0.4601, 0.8282], ["O", 0.3909, 0.336, 0.6498], ["O", 0.8703, 0.1393, 0.5789], ["O", 0.0546, 0.065, 0.7882], ["Nb", 0.4084, 0.1324, 0.5718], ["O", 0.0734, 0.1128, 0.5122], ["O", 0.1419, 0.9713, 0.697], ["O", 0.9629, 0.5694, 0.761], ["O", 0.1884, 0.5149, 0.3554], ["O", 0.3975, 0.6815, 0.505], ["O", 0.9214, 0.502, 0.2584], ["O", 0.7338, 0.6234, 0.5631], ["O", 0.2956, 0.5511, 0.604], ["O", 0.6167, 0.3081, 0.7243], ["O", 0.2045, 0.8308, 0.7748], ["O", 0.888, 0.4122, 0.3984], ["O", 0.3015, 0.8283, 0.328], ["Nb", 0.692, 0.0756, 0.5322], ["O", 0.7658, 0.8828, 0.3904], ["O", 0.6319, 0.5356, 0.7478], ["O", 0.3235, 0.1991, 0.4067], ["O", 0.0226, 0.0946, 0.3516], ["O", 0.1948, 0.7075, 0.4529], ["O", 0.6055, 0.1342, 0.5843], ["O", 0.0211, 0.2439, 0.4329], ["Nb", 0.8291, 0.4513, 0.3269], ["Nb", 0.3605, 0.5237, 0.833], ["O", 0.1662, 0.9652, 0.3609], ["Nb", 0.1613, 0.6075, 0.6241], ["O", 0.2326, 0.7225, 0.5662], ["O", 0.8179, 0.0613, 0.4783], ["Nb", 0.2144, 0.1773, 0.3464], ["Nb", 0.4647, 0.1554, 0.4273], ["O", 0.2272, 0.7067, 0.6921], ["O", 0.1096, 0.2893, 0.5904], ["O", 0.9903, 0.4996, 0.5834], ["Nb", 0.0065, 0.23, 0.5129], ["O", 0.5306, 0.1971, 0.8345], ["Nb", 0.6498, 0.088, 0.2941], ["O", 0.9221, 0.7835, 0.7431], ["O", 0.4691, 0.9453, 0.8011], ["Nb", 0.2798, 0.1434, 0.681], ["Nb", 0.2138, 0.6824, 0.3772], ["Nb", 0.8773, 0.0804, 0.3995], ["O", 0.8625, 0.0854, 0.6929], ["Nb", 0.655, 0.2554, 0.6564], ["Nb", 0.3272, 0.5072, 0.5193], ["O", 0.3654, 0.4694, 0.4428], ["O", 0.3562, 0.9573, 0.5546], ["O", 0.4935, 0.8, 0.7125], ["O", 0.0955, 0.4272, 0.6726], ["O", 0.9412, 0.9373, 0.6309], ["O", 0.7328, 0.8382, 0.7172], ["O", 0.7746, 0.1343, 0.3641], ["O", 0.4434, 0.3956, 0.8287], ["Nb", 0.6573, 0.9472, 0.6781], ["Nb", 0.0283, 0.812, 0.3273], ["O", 0.9216, 0.7609, 0.4118], ["Nb", 0.8942, 0.5922, 0.5891], ["O", 0.6199, 0.3387, 0.4223], ["O", 0.8333, 0.295, 0.6515], ["O", 0.6285, 0.1617, 0.4717], ["Nb", 0.3501, 0.8298, 0.5004], ["Nb", 0.3249, 0.991, 0.2929], ["O", 0.4739, 0.0377, 0.2507], ["O", 0.2879, 0.1419, 0.2834], ["O", 0.4099, 0.193, 0.5024], ["Nb", 0.7773, 0.3599, 0.4604], ["O", 0.2863, 0.3614, 0.3316], ["O", 0.5438, 0.6743, 0.8107], ["Zr", 0.2827, 0.4243, 0.6679], ["O", 0.8513, 0.2862, 0.5112], ["O", 0.3424, 0.2035, 0.7567], ["O", 0.7515, 0.5535, 0.3421], ["O", 0.5449, 0.9208, 0.5053], ["O", 0.2486, 0.1421, 0.8809], ["Nb", 0.5824, 0.4954, 0.6054], ["O", 0.5498, 0.6025, 0.6525], ["O", 0.1454, 0.4246, 0.5048], ["O", 0.569, 0.3153, 0.594], ["Nb", 0.7254, 0.7098, 0.3672], ["Zr", 0.9539, 0.9627, 0.715], ["O", 0.8321, 0.5221, 0.5017], ["Nb", 0.5794, 0.6591, 0.7368], ["Nb", 0.2182, 0.199, 0.8128], ["O", 0.1375, 0.2138, 0.6872], ["O", 0.2289, 0.0893, 0.5957], ["H", 0.8806, 0.4457, 0.2255], ["H", 0.5203, 0.8504, 0.3447], ["H", 0.4518, 0.3299, 0.2553], ["H", 0.5336, 0.474, 0.278], ["H", 0.3363, 0.1813, 0.8993], ["H", 0.4829, 0.0349, 0.8117], ["H", 0.5875, 0.2045, 0.8657], ["H", 0.8292, 0.5052, 0.8076]]}, "definitions": "The barrier for holes is the channel's valence edge less the insulator's, and that for electrons is the insulator's conduction edge less the channel's. By our own rule, the glass's valence edge passes over one filled level for every 20 anions, which in oxides usually puts it 0.2 to 0.7 eV under the highest, and with nitrogen can put it further. Its conduction edge passes over up to as many empty levels that are spread over fewer than ten atoms.", "run_times": ["r²SCAN and HSE06 on the channel in our DFT code, 2 runs (3 to 12 atoms): 24 to 45 s each on 16 vCPUs (AMD EPYC, Intel Xeon).", "melt, quench and vibrations of the glass with PET-MAD, 6 runs (100 atoms): 1,898 to 2,114 s each on 4 vCPUs (AMD EPYC).", "r²SCAN relaxation of the glass in our DFT code, 6 runs (100 atoms): 199 to 458 s each on 16 vCPUs (AMD EPYC).", "levels of the glass in our DFT code, once with HSE06 and twice with dielectric-dependent PBE0, 6 runs (100 atoms): 321 to 491 s each on 16 vCPUs (AMD EPYC, Intel Xeon).", "melt and quench of the film with PET-MAD, 16 runs (126 atoms): 1,323 to 2,198 s each on 4 vCPUs (AMD EPYC, Intel Xeon).", "relaxation of the sheet on the film with PET-MAD and D3, 16 runs (162 atoms): 362 to 617 s each on 4 vCPUs (AMD EPYC).", "r²SCAN+rVV10 relaxation of the stack in our DFT code, 16 runs (162 atoms): 83 to 494 s each on 16 vCPUs (AMD EPYC, Intel Xeon)."]}